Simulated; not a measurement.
{"formula": "Ir3Si7", "space_group": "Im-3m", "property": "spin–orbit splittings at the band edges", "method": {"name": "r²SCAN with spin–orbit coupling", "program": "dft", "known_error": "In our tests on 11 semiconductors with no atom heavier than tellurium, r²SCAN's split-off energies were typically 5% under the measured ones (in Carrier and Wei, arXiv:cond-mat/0403409), while its gaps are usually too narrow, and its spin splittings have had only one test against measurement (Sakano et al., arXiv:1205.3005)."}, "notes": ["The bands, and so the gap, were made self-consistent with spin–orbit coupling, with no atom moved.", "The crystal has an inversion, which with time reversal keeps every level twofold, so no band's spins are split.", "The remaining notes are on the crystal's structure and ground state.", "In an intermetallic compound, boride, carbide or silicide of a transition metal, the gap in r²SCAN can be too wide as well as too narrow."], "structure": {"cell": {"a": 8.39}, "sites": [["Ir", "12e", 0.3385, 0, 0], ["Si", "12d", 0.25, 0, 0.5], ["Si", "16f", 0.1684, 0.1684, 0.1684]], "relaxed_in": "r²SCAN", "starting_structure": "a guess, made by putting other elements into another crystal's structure, and relaxing or resizing it with learned potentials"}, "values": {"r²SCAN_gap_without_the_coupling_eV": 0.52, "r²SCAN_gap_with_the_coupling_eV": 0.48, "valence_top_at": "Γ", "conduction_bottom_at": "P", "valence_spin_splitting_meV": 0, "valence_spin_splitting_coefficient_α_eV_Å": 0, "conduction_spin_splitting_meV": 0, "conduction_spin_splitting_coefficient_α_eV_Å": 0}, "ground_state": {"method": "r²SCAN", "program": "dft", "energy_above_hull_meV_per_atom": 60, "magnetic_order": "none"}, "notes_on_the_results": {"notes": ["Without the coupling, neither edge is a threefold level that lies clear of the other bands, so no split-off energy is given."]}, "run_times": {"this_property": ["r²SCAN+SOC single point with band energies (20 atoms, 4×4×4 k-mesh, with a search for the band edges over many further k-points): 13 s on 16 vCPUs (AMD EPYC)."]}}